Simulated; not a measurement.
{"material": "amorphous SiO₂/largely crystalline HfO₂ with an oxide layer of 75% Al and 25% Ba", "family": "dipole layers between amorphous silica and largely crystalline hafnia", "design": {"dopant": "Ba", "codopant": "Al", "share": 75}, "added_cations_1e14_per_cm2": {"Al": 5.44, "Ba": 1.81}, "method": "Learned potentials made this structure. NEP89 quenched the two films, and PET-MAD relaxed them, and then, with every mass set to 25 u, melted the middle of the stack at 5000 K, held it at 3200 K for 4.5 ps, cooled it to 1400 K in 9 ps and then to 100 K, and relaxed it. r²SCAN at 500 eV (PAW, Γ point, dipole correction) then relaxed it for up to 12 steps, towards 0.12 eV/Å. Atoms tagged 0 stayed where the potentials put them, and those tagged 2 moved as one body. The undoped stacks' and crystalline oxides' values were calculated beforehand in the DFT code, with the same PAW files. A threshold shift is the vacuum step of a blank, which is the same stack with a layer of HfO₂, less this stack's.", "check_against_measurements": "This method missed its check: for six elements, differences between mean shifts were 0.32 V off, where 0.25 was allowed and predicting no change gives 0.44. That supports a large change's direction, and not its size. The other quantities are unchecked. Measured with Al alone, in other stacks: +40 mV for each 10¹⁴/cm² (Suarez-Segovia et al., IEEE Electron Device Letters), and +0.12 V for 0.56 nm of its oxide (Zheng et al., IEEE Transactions on Electron Devices, 2022). No measured shift was compared for Ba.", "limits": "There is no silicon channel, gate metal or fixed charge, and the layer was put at the interface by hand. The potentials have no explicit long-range electrostatics. PET-MAD's energies favour large dipoles more than r²SCAN's do, so it probably exaggerates differences between layers. The slab's free faces can set its gap. The melt's height is fixed by an assumed volume for each oxide, which the added thickness mostly repeats.", "note": "This is one small glass. Its step scatters from glass to glass by 0.6 to 1.2 V, depending on the layer, so only the mean of many is a prediction. A state's shares are as the DFT code divides it among the atoms, and another division would give other shares.", "zero_of_the_shifts": "The blank only adds HfO₂ to HfO₂, which should shift nothing, yet its vacuum step lies 0.26 ± 0.05 V from that of the stack with no layer, for an unknown cause. So the zero of these shifts is unsure by about that much, and those from the blank were mostly more negative than the measured ones.", "threshold_shift_of_all_cells_V": {"mean": -0.43, "standard_error": 0.08, "cells": 127, "mean_from_the_stack_with_no_layer": -0.165}, "r2SCAN": {"vacuum_step_hafnia_less_silica_eV": -1.046, "slab_gap_eV": 4.039, "highest_filled_state_shares": {"Si": 0.01, "O": 0.95, "Hf": 0.0, "Al": 0.04, "Ba": 0.0}, "lowest_empty_state_shares": {"Si": 0.0, "O": 0.39, "Hf": 0.61, "Al": 0.0, "Ba": 0.0}, "threshold_shift_V": -0.871, "largest_force_left_eV_per_angstrom": 0.355, "dopants": {"Al": {"effective_coordination_number": 4.01, "oxygen_bond_angstrom": 1.802, "share_of_its_oxygens_on_Si": 0.63, "share_of_its_oxygens_on_Hf": 0.32}, "Ba": {"effective_coordination_number": 6.35, "oxygen_bond_angstrom": 2.792, "share_of_its_oxygens_on_Si": 0.5, "share_of_its_oxygens_on_Hf": 0.62}}, "Si_O_Si_bridges": 40, "oxygens_on_one_Si": 16, "O_O_bonds": 0}, "structure_from_the_learned_potentials": {"cell_angstrom": [10.5, 10.5, 29.0], "elements": "Si Si O O Si O Si O O O O O Si O O O Si O O O O Si O O Si O O O O O Si O O O O O O Si O O Si O O O Si O O O O O O Si O Si O O O Si O Si Si O Si Si Si Si Si O Si O Si O O O O Hf O Hf O O Hf O O Hf Hf Hf O Hf Hf O Hf O O O O O O O O Hf Hf O O O Hf Hf O Hf O O O O O Hf O O Hf Hf O O O Hf O O O O O Hf O O O Hf Hf O O O O Hf Hf Hf O O O O Al Al Ba O O Ba Al O O O Al O O O O O Al Al O", "tags": "1110110010101001010011110011100110001110111001110010000001111010000001102221222211111211211112222121222122122211211222111121112111222122112121211111111111111111111", "positions_angstrom": [[8.084, 8.065, 11.156], [9.874, 4.442, 11.833], [9.329, 7.625, 10.215], [8.092, 8.083, 7.926], [0.236, 2.912, 9.315], [8.719, 8.525, 12.602], [3.524, 4.917, 7.951], [3.116, 3.634, 7.007], [1.74, 10.021, 10.137], [4.098, 6.416, 5.46], [5.929, 4.684, 10.266], [0.769, 2.7, 6.03], [2.058, 1.507, 16.432], [2.774, 8.664, 6.429], [2.64, 6.227, 7.592], [7.766, 1.472, 9.78], [5.498, 5.743, 6.092], [4.069, 3.305, 11.536], [1.29, 6.825, 5.504], [4.812, 10.078, 6.024], [3.944, 8.541, 10.674], [4.372, 4.703, 10.768], [0.15, 7.985, 14.26], [3.907, 0.59, 11.094], [6.309, 0.128, 6.218], [5.06, 5.32, 7.598], [5.231, 7.668, 15.932], [4.116, 6.03, 11.616], [3.372, 4.646, 9.508], [6.863, 2.955, 7.661], [2.055, 2.389, 6.987], [5.275, 2.046, 9.55], [2.698, 7.302, 15.42], [10.346, 6.828, 7.845], [1.585, 2.335, 8.545], [8.13, 5.674, 8.939], [0.56, 10.476, 12.428], [8.22, 0.211, 10.641], [6.045, 1.81, 12.15], [6.619, 6.899, 6.036], [0.512, 0.243, 10.846], [0.113, 4.233, 10.324], [2.563, 7.83, 12.808], [3.594, 10.123, 8.459], [2.75, 7.057, 6.199], [9.83, 5.951, 12.424], [7.179, 6.724, 11.223], [5.16, 7.966, 13.073], [6.418, 1.572, 5.458], [9.166, 7.465, 5.604], [0.178, 1.784, 10.478], [3.431, 10.082, 6.852], [10.021, 4.987, 6.093], [7.791, 7.989, 6.318], [2.642, 0.963, 6.488], [6.151, 4.342, 5.484], [6.517, 0.387, 7.803], [3.989, 6.446, 15.853], [9.64, 10.101, 10.224], [3.345, 9.928, 10.058], [4.826, 1.932, 11.113], [9.66, 3.036, 8.014], [7.402, 5.298, 10.401], [9.029, 7.041, 8.765], [10.364, 6.546, 6.234], [6.956, 3.012, 6.028], [6.589, 1.735, 8.688], [8.534, 3.008, 5.631], [9.867, 3.431, 6.439], [10.232, 3.403, 13.016], [3.938, 7.588, 12.018], [7.341, 9.453, 5.765], [5.858, 7.374, 23.535], [8.25, 9.123, 21.528], [3.05, 0.373, 23.483], [2.666, 2.007, 19.418], [5.528, 2.124, 21.724], [9.667, 0.37, 22.014], [5.857, 0.374, 23.536], [3.0, 9.124, 21.526], [8.034, 1.005, 16.148], [10.283, 3.899, 15.938], [1.333, 5.434, 17.812], [8.103, 2.205, 19.476], [0.121, 3.787, 17.936], [7.001, 9.123, 23.113], [1.629, 7.174, 19.724], [5.188, 0.174, 18.127], [4.416, 7.373, 22.009], [4.04, 3.845, 19.855], [2.421, 9.061, 19.425], [9.74, 7.465, 16.586], [9.137, 7.513, 19.703], [5.528, 5.623, 21.723], [3.0, 2.124, 21.526], [0.608, 0.37, 23.539], [3.0, 5.626, 21.527], [1.146, 2.022, 17.679], [8.298, 3.874, 23.488], [0.1, 6.96, 18.294], [1.753, 5.62, 23.114], [5.857, 3.874, 23.537], [0.278, 9.122, 21.726], [6.434, 8.95, 18.549], [7.002, 5.622, 23.114], [1.753, 2.121, 23.114], [1.641, 0.004, 15.907], [7.002, 2.122, 23.114], [0.608, 3.871, 23.542], [3.048, 3.873, 23.482], [6.722, 6.189, 18.178], [4.238, 7.192, 19.857], [8.249, 2.124, 21.529], [7.907, 5.359, 19.503], [0.915, 8.847, 17.977], [3.049, 7.374, 23.485], [9.665, 7.371, 22.014], [4.416, 3.874, 22.009], [1.682, 0.334, 19.749], [9.466, 3.767, 19.875], [4.266, 0.58, 19.858], [2.818, 5.383, 19.365], [0.277, 5.621, 21.727], [7.654, 6.688, 14.306], [6.156, 0.486, 16.328], [9.349, 0.469, 19.933], [0.277, 2.122, 21.729], [10.464, 9.225, 16.209], [1.568, 3.726, 19.526], [8.632, 2.393, 17.485], [0.609, 7.371, 23.538], [1.754, 9.12, 23.113], [9.665, 3.871, 22.015], [7.694, 2.302, 14.577], [8.298, 7.374, 23.488], [8.299, 0.372, 23.486], [3.86, 9.117, 17.936], [5.234, 7.432, 18.162], [4.417, 0.375, 22.011], [8.278, 9.455, 19.268], [5.528, 9.124, 21.723], [6.903, 0.688, 19.096], [8.249, 5.625, 21.529], [9.235, 5.349, 18.031], [9.578, 10.044, 13.181], [5.939, 6.979, 14.323], [7.748, 4.676, 16.007], [1.997, 2.484, 15.15], [3.502, 1.408, 17.34], [3.798, 9.771, 14.691], [9.23, 7.082, 13.616], [9.259, 10.384, 14.849], [7.259, 9.392, 10.662], [1.538, 5.233, 14.05], [7.551, 2.101, 12.9], [8.235, 4.201, 11.357], [6.865, 3.729, 19.416], [3.906, 5.942, 17.405], [4.875, 5.587, 14.782], [8.45, 0.722, 12.225], [0.821, 3.738, 14.524], [1.642, 6.926, 14.03], [8.914, 10.0, 17.354]]}, "structure_after_r2SCAN": {"cell_angstrom": [10.5, 10.5, 29.0], "elements": "Si Si O O Si O Si O O O O O Si O O O Si O O O O Si O O Si O O O O O Si O O O O O O Si O O Si O O O Si O O O O O O Si O Si O O O Si O Si Si O Si Si Si Si Si O Si O Si O O O O Hf O Hf O O Hf O O Hf Hf Hf O Hf Hf O Hf O O O O O O O O Hf Hf O O O Hf Hf O Hf O O O O O Hf O O Hf Hf O O O Hf O O O O O Hf O O O Hf Hf O O O O Hf Hf Hf O O O O Al Al Ba O O Ba Al O O O Al O O O O O Al Al O", "tags": "1110110010101001010011110011100110001110111001110010000001111010000001102221222211111211211112222121222122122211211222111121112111222122112121211111111111111111111", "positions_angstrom": [[7.843, 7.967, 11.099], [9.506, 4.387, 11.73], [9.203, 7.559, 10.272], [8.092, 8.083, 7.926], [0.212, 2.871, 9.325], [8.282, 8.31, 12.619], [3.524, 4.917, 7.951], [3.116, 3.634, 7.007], [1.783, 10.042, 10.133], [4.098, 6.416, 5.46], [5.769, 4.574, 10.028], [0.769, 2.7, 6.03], [1.607, 1.228, 15.98], [2.774, 8.664, 6.429], [2.64, 6.227, 7.592], [7.81, 1.444, 9.716], [5.498, 5.743, 6.092], [4.062, 3.12, 11.494], [1.29, 6.825, 5.504], [4.812, 10.078, 6.024], [3.85, 8.376, 10.491], [4.284, 4.503, 10.682], [-0.089, 8.04, 13.781], [4.065, 0.408, 11.136], [6.309, 0.128, 6.218], [5.06, 5.32, 7.598], [4.668, 7.418, 15.672], [4.064, 5.822, 11.537], [3.236, 4.53, 9.465], [6.863, 2.955, 7.661], [2.055, 2.389, 6.987], [5.256, 1.953, 9.528], [2.178, 6.994, 14.98], [10.346, 6.828, 7.845], [1.585, 2.335, 8.545], [8.13, 5.674, 8.939], [0.466, 10.292, 12.328], [8.232, 0.106, 10.496], [6.247, 1.819, 12.049], [6.619, 6.899, 6.036], [0.465, 0.162, 10.77], [-0.032, 4.165, 10.368], [2.222, 7.5, 12.346], [3.594, 10.123, 8.459], [2.75, 7.057, 6.199], [9.476, 5.804, 12.531], [6.848, 6.708, 10.989], [4.802, 7.837, 12.92], [6.418, 1.572, 5.458], [9.166, 7.465, 5.604], [0.185, 1.729, 10.471], [3.431, 10.082, 6.852], [10.021, 4.987, 6.093], [7.791, 7.989, 6.318], [2.642, 0.963, 6.488], [6.151, 4.342, 5.484], [6.517, 0.387, 7.803], [3.459, 6.18, 15.489], [9.66, 10.047, 9.992], [3.369, 9.862, 10.034], [4.957, 1.803, 11.124], [9.66, 3.036, 8.014], [7.182, 5.294, 10.22], [9.029, 7.041, 8.765], [10.364, 6.546, 6.234], [6.956, 3.012, 6.028], [6.589, 1.735, 8.688], [8.534, 3.008, 5.631], [9.867, 3.431, 6.439], [9.484, 3.107, 12.802], [3.713, 7.372, 11.779], [7.341, 9.453, 5.765], [5.218, 7.015, 23.084], [7.611, 8.764, 21.077], [2.411, 0.014, 23.032], [2.14, 1.69, 18.972], [4.889, 1.765, 21.273], [9.028, 0.011, 21.562], [5.218, 0.015, 23.084], [2.361, 8.765, 21.075], [7.464, 0.495, 15.932], [9.765, 3.625, 15.54], [0.766, 5.049, 17.327], [7.505, 1.866, 19.015], [-0.489, 3.361, 17.506], [6.362, 8.764, 22.662], [0.934, 6.745, 19.243], [4.581, -0.123, 17.59], [3.776, 7.014, 21.558], [3.433, 3.5, 19.403], [1.818, 8.634, 18.992], [9.412, 7.003, 15.74], [8.575, 7.127, 19.207], [4.889, 5.264, 21.272], [2.36, 1.766, 21.075], [-0.031, 0.011, 23.088], [2.36, 5.268, 21.075], [0.704, 1.716, 17.226], [7.659, 3.515, 23.036], [-0.477, 6.545, 17.7], [1.114, 5.262, 22.662], [5.218, 3.516, 23.086], [-0.361, 8.763, 21.274], [5.746, 8.708, 18.459], [6.363, 5.264, 22.663], [1.114, 1.762, 22.662], [1.241, -0.29, 15.504], [6.363, 1.763, 22.663], [-0.032, 3.512, 23.09], [2.409, 3.514, 23.031], [6.177, 6.01, 17.823], [3.526, 6.889, 19.431], [7.61, 1.765, 21.078], [7.341, 5.03, 19.038], [0.366, 8.43, 17.536], [2.41, 7.015, 23.034], [9.026, 7.012, 21.563], [3.777, 3.515, 21.558], [1.2, -0.033, 19.253], [8.831, 3.435, 19.438], [3.828, 0.367, 19.378], [2.183, 5.036, 18.91], [-0.362, 5.262, 21.276], [7.169, 6.389, 14.204], [5.544, -0.111, 15.706], [8.641, 0.085, 19.498], [-0.362, 1.763, 21.278], [10.124, 8.936, 15.774], [0.951, 3.369, 19.106], [8.349, 1.992, 17.155], [-0.03, 7.012, 23.087], [1.115, 8.761, 22.662], [9.026, 3.512, 21.563], [7.409, 1.91, 14.503], [7.659, 7.015, 23.037], [7.66, 0.013, 23.035], [3.247, 8.814, 17.539], [4.64, 7.178, 17.807], [3.778, 0.016, 21.56], [7.702, 8.994, 18.823], [4.888, 8.765, 21.272], [6.484, 0.49, 17.999], [7.61, 5.266, 21.078], [8.642, 5.012, 17.533], [9.507, 9.631, 13.035], [5.499, 6.776, 14.142], [7.003, 4.185, 15.649], [1.52, 2.204, 14.706], [3.058, 1.163, 16.828], [3.412, 9.716, 14.118], [8.826, 6.903, 13.819], [8.932, 10.146, 14.629], [7.209, 9.341, 10.472], [1.094, 4.913, 13.601], [7.833, 1.952, 12.839], [7.982, 4.234, 11.144], [6.297, 3.41, 18.751], [3.326, 5.649, 17.03], [4.423, 5.349, 14.472], [8.48, 0.468, 12.086], [0.354, 3.482, 14.217], [1.217, 6.649, 13.52], [8.396, 9.343, 16.948]]}, "run_times": ["melt and quench of 2 cells with the learned potential PET-MAD, 64 runs (163 atoms): 2,420 to 5,878 s each on 4 vCPUs (AMD EPYC, Intel Xeon).", "r²SCAN relaxation, 127 runs (163 atoms): 106 to 1,000 s each on 16 vCPUs (AMD EPYC, Intel Xeon).", "HSE06 single point, 4 runs (163 atoms): 404 to 1,352 s each on 16 vCPUs (AMD EPYC, Intel Xeon)."]}